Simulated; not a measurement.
{"subject": "Diffusion of one C adatom on monolayer 1T-HfSe₂", "series": ["Adatoms on monolayer 1T-HfSe₂, in which the adatom changes", "C adatoms on free-standing monolayers, in which the monolayer changes"], "substrate": "The cell has Hf₁₆Se₃₂ and one adatom, in 15.02 × 15.02 Å at 60°, and is 18.6 Å high. The sheet is free-standing, with no atom held, and its unstrained r²SCAN+rVV10 lattice constant is 3.755 Å. The clean slab was relaxed in each semilocal method, also from one random shake, which found nothing lower by over 0.02 eV.", "method": {"r²SCAN+rVV10": "Plane-wave PAW in the DFT code, with a cutoff of 450 eV (the middle of a smooth one), 2 × 2 k-points centred on Γ, Gaussian smearing of 0.01 eV extrapolated to zero, and a dipole correction. Spin is collinear, with a free moment. Each site and saddle is converged to 0.03 eV/Å on DFT's own forces, and each saddle's DFT curvature along its path is negative or nearly zero, unless a doubt says otherwise. Forces had an SCF tolerance of 1e-6 eV an atom, which is looser than the default. Each energy had the default, and the program's search for lower electronic states.", "rev-vdW-DF2": "Converged in the same way at its own lattice constant (-0.1%), with a cutoff of 420 eV. Its points began at r²SCAN+rVV10's, and it had no search of its own for other sites or paths.", "PBEsol": "Converged in the same way at its own lattice constant (-1.2%), with a cutoff of 420 eV. Its points began at r²SCAN+rVV10's, and it had no search of its own for other sites or paths.", "HSE06+D3(BJ)": "Single points on r²SCAN+rVV10's structures, at 420 eV, with the search for lower electronic states. D3 has its published weights, under which its coefficients can jump along a path, so the barriers are HSE06's without it. Only each route's highest saddle was repeated.", "search": "The learned potential PET-MAD-S v1.6.0 and then PET-OMat-S v1.0.0, corrected to this case's 16 r²SCAN+rVV10 points, proposed the structures. From 8 unlike places it found 2 sites and traced 2 paths between sites. Exchange with the surface's atoms isn't covered. Every energy here is DFT's, but which sites a saddle joins, and the stability of each point in other directions, rest on that corrected potential.", "left_out": "The energies have no zero-point or thermal part, and no spin–orbit coupling. The cell is neutral, and the surface has no defects but those named."}, "known_errors": ["Against 87 measured barriers on flat faces, mostly of metals, r²SCAN+rVV10's median error is 26% (0.08 eV), more often too high than too low, which misses our mark of 20%. Between cases that share an adatom or a substrate and differ by over 0.1 eV, it has the right order in 169 of 186 pairs, with a mean error of 47% of the mean difference. The measurements have errors too, and those of different laboratories sometimes differ severalfold. Only 9 of them aren't on metals (Ge(001), Si(001), TiO2(110), graphene), and there the median error is 31% (0.09 eV), or 26% in PBEsol.", "Against 26 measured adsorption energies of metal atoms, nearly all on metals, r²SCAN+rVV10's median error is 26% (0.53 eV; always guessing the measured median gives 15%), and it binds too strongly in 21. That misses our mark of 10%.", "A harder search from other starts, begun on another potential, was made for 10 random cases of this sort. It changed 1 of 8 barriers by over 0.03 eV (+0.03 eV), and 1 more had a value in only one of the searches. Rearranged structures are only met by chance, and it met one over 0.1 eV below the usual search's lowest in none of those cases. In one its lowest site was 0.4 eV (15%) higher.", "In 5 random cases on sheets, a wider cell changed barriers by a mean of 0.01 eV (2% of their mean size) and at most 0.02 eV, and adsorption energies by a mean of 0.03 eV (1% of their mean size) and at most 0.08 eV. In 1 case the larger cell gave no barrier."], "meanings": "An adsorption energy is from the clean slab and the free atom, and is negative where the atom binds. A barrier for hopping is the highest saddle on the lowest route that was found from the adatom's lowest site to a copy of it, less that site's energy. A structure counts as rearranged, and not as a site, if an atom of the slab has left its place, or if the adatom lies over 2 Å below where it would touch the slab from above (by covalent radii).", "doubts": ["Some of these results are doubtful; see the notes after them."], "energies_eV": {"adsorption energy": {"r²SCAN+rVV10": -3.431, "rev-vdW-DF2": -3.93, "PBEsol": -4.527, "HSE06+D3(BJ)": -3.527}, "adsorption energy in the rearranged structure": {"r²SCAN+rVV10": -3.889}}, "not_found": ["r²SCAN+rVV10 has no barrier for hopping in the easiest direction, as the paths that were tried lead down into a rearranged structure."], "agreement_between_methods": ["The adsorption energy spans 1.096 eV among these 4 methods, or 28% of their mean size.", "They agree on the sign of each energy that more than one of them gives."], "sites_and_saddles_in_r²SCAN+rVV10": {"lowest site": {"place": "0.6 Å from the site above a chalcogen of the lower plane", "nearest_neighbours_A": "2 Se at 1.99, 1 Hf at 2.11, 1 Hf at 2.41, 1 Hf at 2.42", "height_over_the_clean_slab's_outermost_atom_A": -0.66, "most_displaced_atom_of_the_slab": "Hf, by 0.44 Å", "adatom's_Bader_charge_e": -1.13, "adatom's_Hirshfeld_moment_muB": 0.0, "highest_filled_and_lowest_empty_level_at_the_sampled_k_points_from_the_vacuum_eV": {"r²SCAN+rVV10": [-5.77, -4.88], "HSE06+D3(BJ)": [-5.99, -4.7]}, "atoms_around_the_adatom_A": "C 0.00 0.00 0.00; Se 1.73 -0.51 0.84; Se -1.73 -0.51 0.85; Hf 0.00 -1.65 -1.32; Hf -1.63 1.59 -0.79; Hf 1.64 1.59 -0.80; Se 0.01 0.73 -2.78; Se 0.00 3.00 0.78; Se 0.00 -3.66 0.46"}, "rearranged structure": {"energy_over_the_lowest_site_eV": -0.458, "place": "beneath the surface", "nearest_neighbours_A": "1 Se at 1.99, 1 Se at 2.00, 2 Hf at 2.19, 1 Hf at 2.26", "height_over_the_clean_slab's_outermost_atom_A": -1.33, "most_displaced_atom_of_the_slab": "Hf, by 0.40 Å", "adatom's_Bader_charge_e": -1.23, "adatom's_Hirshfeld_moment_muB": 0.0, "highest_filled_and_lowest_empty_level_at_the_sampled_k_points_from_the_vacuum_eV": {"r²SCAN+rVV10": [-5.83, -4.94]}, "atoms_around_the_adatom_A": "C 0.00 0.00 0.00; Se -0.23 0.13 -1.97; Se 1.41 -0.82 1.17; Hf -0.58 -2.10 -0.22; Hf 1.53 1.55 -0.22; Hf -1.96 1.13 -0.01; Se -0.30 2.62 1.48; Se -2.42 -1.05 1.48; Se 3.35 0.32 -1.81; Se 1.40 -3.06 -1.81; Hf 3.41 -1.97 -0.44"}}, "clean_surface": {"band_edges_on_a_Γ_centred_3x3_mesh_from_the_vacuum_eV": {"r²SCAN+rVV10": [-5.9, -4.94], "HSE06+D3(BJ)": [-6.1, -4.78]}, "the_same_at_the_k_points_of_the_adatom's_runs,_which_can_miss_the_edges": {"r²SCAN+rVV10": [-5.9, -4.95], "HSE06+D3(BJ)": [-6.1, -4.78]}}, "free_atom": {"moment_muB": {"r²SCAN+rVV10": 2.0, "rev-vdW-DF2": 2.0, "PBEsol": 2.0, "HSE06+D3(BJ)": 2.0}}, "notes_on_the_results": {"doubts": ["The search met a structure in which the atom has gone beneath the surface, or displaced or reacted with its atoms, and which is 0.46 eV lower in r²SCAN+rVV10. So any barriers are those of a metastable adatom, and the barrier to that structure, which wasn't calculated, may be lower."]}, "run_times": ["r²SCAN+rVV10 scan of a sheet's lattice constant in the DFT code (3 atoms): 20 s on 8 vCPUs (AMD EPYC).", "r²SCAN+rVV10 relaxation of a clean slab (48 atoms): 264 s on 16 vCPUs (AMD EPYC).", "search for sites and paths on the learned potential PET-MAD-S v1.6.0 (49 atoms): 72 s on 8 vCPUs (Intel Xeon).", "r²SCAN+rVV10 single points that steer the search in the DFT code, 6 runs (49 atoms): 18 to 32 s each on one H100.", "search for sites and paths on the learned potential PET-OMat-S v1.0.0, corrected to the DFT points so far, 3 runs (49 atoms): 80 to 282 s each on 8 vCPUs (AMD EPYC, Intel Xeon).", "r²SCAN+rVV10 points that settle a minimum, and its search for lower states, in the DFT code, 2 runs (49 atoms): 35 to 38 s each on one H100.", "r²SCAN+rVV10 single point of a clean slab, with the search for lower states, in the DFT code (48 atoms): 236 s on 16 vCPUs (AMD EPYC).", "r²SCAN+rVV10 states of a free atom in the DFT code (1 atoms): 32 s on 8 vCPUs (AMD EPYC).", "r²SCAN+rVV10 single point of a clean slab, for its band edges, in the DFT code (48 atoms): 9 s on one H200.", "rev-vdW-DF2 scan of a sheet's lattice constant in the DFT code (3 atoms): 25 s on 8 vCPUs (AMD EPYC).", "rev-vdW-DF2 relaxation of a clean slab, 2 runs (48 atoms): 17 to 152 s each on 16 vCPUs (AMD EPYC).", "rev-vdW-DF2 single point of a clean slab, with the search for lower states, in the DFT code (48 atoms): 123 s on 16 vCPUs (AMD EPYC).", "rev-vdW-DF2 states of a free atom in the DFT code (1 atoms): 68 s on 8 vCPUs (AMD EPYC).", "rev-vdW-DF2 points that settle a minimum, and its search for lower states, in the DFT code (49 atoms): 44 s on one H100.", "PBEsol scan of a sheet's lattice constant in the DFT code (3 atoms): 18 s on 8 vCPUs (AMD EPYC).", "PBEsol relaxation of a clean slab, 2 runs (48 atoms): 10 to 121 s each on 16 vCPUs (AMD EPYC).", "PBEsol single point of a clean slab, with the search for lower states, in the DFT code (48 atoms): 105 s on 16 vCPUs (AMD EPYC).", "PBEsol states of a free atom in the DFT code (1 atoms): 39 s on 8 vCPUs (AMD EPYC).", "PBEsol points that settle a minimum, and its search for lower states, in the DFT code (49 atoms): 26 s on one H100.", "HSE06+D3(BJ) single point of a clean slab, with the search for lower states, in the DFT code (48 atoms): 45 s on one H200.", "HSE06+D3(BJ) states of a free atom in the DFT code (1 atoms): 35 s on 8 vCPUs (AMD EPYC 9755).", "HSE06+D3(BJ) single point of a clean slab, for its band edges, in the DFT code (48 atoms): 15 s on one H200.", "HSE06+D3(BJ) single points, with the search for lower states, in the DFT code (49 atoms): 34 s on one H100."]}